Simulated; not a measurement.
{"formula": "HfFe4Sb", "space_group": "F-43m", "property": "Bader charges", "method": {"name": "r²SCAN, with Bader's analysis of the density", "program": "our DFT code", "known_error": "In our tests on over 100 crystals, our DFT code's and VASP's mean charges of an element differed by 0.01 e in the median, and by about 0.3 e at most, in perchlorates, where our DFT code's match a calculation with all the electrons."}, "notes": ["A Bader charge is not an oxidation state: in a salt it's usually smaller, and in an alloy it also counts how the atoms share the space.", "Our own script averages the atoms' charges, and gives any maximum of the density on a bond between two like atoms of a non-metal or metalloid to those atoms.", "Electrons between the atoms, as in an electride, count as an atom's unless the density has a maximum there.", "The values leave out spin–orbit coupling.", "The remaining notes are on the crystal's structure and ground state.", "r²SCAN puts the magnetic metals Cr, Fe and Co too low in energy beside many of their compounds, so one that has been made can seem unstable, most of all where that element is among its competing phases.", "r²SCAN can give a metal moments that are too large, or that the real one lacks, and can choose the wrong order."], "structure": {"cell": {"a": 7.039}, "sites": [["Hf", "4a", 0, 0, 0], ["Fe", "16e", 0.6257, 0.6257, 0.6257], ["Sb", "4c", 0.25, 0.25, 0.25]], "relaxed_in": "r²SCAN", "starting_structure": "a calculated one from the Alexandria database"}, "values": {"mean_charges_e": {"Hf": 1.43, "Fe": -0.24, "Sb": -0.48}, "mean_basin_volumes_Å3": {"Hf": 13.9, "Fe": 13.0, "Sb": 21.4}}, "ground_state": {"method": "r²SCAN", "program": "our DFT code", "energy_above_hull_meV_per_atom": 85, "magnetic_order": "ferrimagnetic"}, "run_times": {"this_property": ["Our DFT code, r²SCAN single point with Bader charges (6 atoms, 1,024 k-points, spin-polarised): 60 s on 4 vCPUs (Intel Xeon)."]}}